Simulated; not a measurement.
{"property": "formation energy and charge levels of a defect in a 2D semiconductor or insulator", "host": "monolayer MoSe₂ (2H)", "formula": "MoSe2", "defect": "an interstitial of Re inside the layer", "symbol": "Re_i", "series": ["Interstitials in monolayer MoSe₂, with what is put in changing", "Monolayers with Re as an interstitial, with the host changing"], "method": "Plane-wave PAW DFT in our DFT code, on a free-standing monolayer that repeats only in its plane, with no symmetry and no vibrations. r²SCAN+rVV10 made 113 rough relaxations in a cell of 48 sites at one k-point, from different sites, remade bonds, random moves and net spins, and from the lowest neutral shapes among 120 relaxations in a learned potential. The search had no starts from the learned potential PET-MAD. In 3,051 other cases its starts gave a neutral form over 0.1 eV (4% of a typical gap) below the other first starts' in 1.0%, and such a form of another defect in 2.4%. That test covered only neutral states. r²SCAN+rVV10 relaxed the lowest few at each charge in the main cell of 108 sites at Γ, and HSE06, which has no dispersion here, relaxed the lowest few of those, and each charge's shape at the next. r²SCAN+rVV10 also tried HSE06's lowest. rev-vdW-DF2 relaxed only r²SCAN+rVV10's lowest, or failing that HSE06's. Each of these three functionals has its own lattice, which is held. Forces were brought under 0.025 eV/Å. The charges from −2 to +2 were tried. The screened hybrid is a single point on HSE06's structure. It is r²SCAN with a share of exact exchange that follows the sheet's calculated screening, from 6% at short range to 100% at long range. Spin–orbit coupling is only in the values that name it, which are single points with any moment along the normal. Each listed charge's lowest state in the main cell was tested by our DFT code's search for lower electronic states. A charged cell is corrected to a lone defect by our own form of the dielectric-slab correction (after Komsa and others, Phys. Rev. X 4, 031044), with r²SCAN+rVV10's static polarisabilities and the far atoms' potentials.", "lab_check_and_known_error": "This kind missed its lab check for levels, sites and ionisation energies, and passed it for the type of doping. The levels were measured by tunnelling in Mo and W dichalcogenides on substrates, while these sheets are free, and are themselves uncertain by 0.1 to 0.35 eV. With spin–orbit shifts added, HSE06's one-electron levels missed 21 measured depths by 0.30 eV on average (14% of the gap, against a mark of 10%), mostly by being shallower, and ordered 87% of clearly different pairs rightly. Its charge transition levels missed 12 by 0.29 eV (15%), the screened hybrid's by 0.27 (14%), and both ordered only 55% rightly. HSE06 had the measured type of doping in 24 of 26 cases, and the site, shape or spin in 10 of 14, some of them measured on thicker crystals, and two hosts' ionisation energies missed by 3% on average. Before doubtful measurements were set aside those were 25 of 29, 10 of 15 and, for three hosts, 6%. No formation energy was checked against a measurement. In r²SCAN+rVV10, and mostly in Mo and W dichalcogenides, a cell about twice as large moved formation energies and levels by 0.02 eV on average (under 1% of the mean energy or gap), though a shallow carrier's can move by 0.2. In that functional VASP repeated 49 formation energies to 0.02 eV on average (0.7% of their mean size), and 99 levels to under 0.01 eV (0.3% of the gap). In 59 cases from across this kind, a search with three times the starts found an HSE06 state that was over 0.1 eV lower (4% of a typical gap) at 10 of 195 charges, by up to 0.85 eV, though at none in a Mo or W dichalcogenide.", "definitions": "A defect counts as named while its guests stay near their sites and no other atom leaves its own by most of a bond. Other defects of the same atoms, such as swaps, weren't searched in full. Charge transition levels are thermodynamic, between the lowest shapes and spins found at each charge, and include the weakly screened energy of charging a sheet in vacuum. Of the band gaps, only the screened hybrid's and G₀W₀'s have that energy too, so a level just beyond another method's edge (a negative depth) can be inside a free sheet's gap. The screened hybrid's depths can be a few tenths of an eV too large, as its gap is mostly wider than G₀W₀'s and lacks spin–orbit coupling. A substrate or a dielectric would narrow the gap, and make donors and acceptors shallower. A carrier spreads over the cell if its mean weight on the outer half of the atoms is over 60% of that on all. A charge that is only such a carrier isn't counted, and a method that doesn't hold a charge has no value for its levels. A defect that is positive at mid-gap acts as a donor, and one that is negative as an acceptor, while a neutral one may still be a deep trap. There two charges are given where a level lies within 0.1 eV, and a neutral defect's spread carrier counts as given up. The screening length is 2π times the in-plane polarisability. One-electron levels are Kohn–Sham eigenvalues above that method's valence band, aligned by the far atoms with no charge correction. They're among the ten bands on either side of the last filled one, less those that spread over the cell. Without spin or spin–orbit coupling each holds two electrons. HSE06's solid reservoirs have r²SCAN+rVV10's cells, which are scaled to its own minimum unless they hold layers, chains or molecules. In a limit that is rich in one of the host's elements, the monolayer sets the other's, and no further compound is considered. A method in which the monolayer is unstable against its elements has no such limits. Heights count from the bent sheet, and nearest atoms are in Å from the defect's middle, with z along the normal. Moments are Hirshfeld's. A small v is a vacancy.", "notes": ["HSE06 suits metals poorly, so its formation energies that rest on metallic Re are less sure, though the levels don't rest on that. In HSE06, r²SCAN+rVV10 and rev-vdW-DF2 that metal has a cohesion of about 6.8, 8.0 and 8.1 eV an atom.", "In HSE06 and r²SCAN+rVV10 neutral Re_i is metastable, since the same atoms are lower as another defect, which is described at the end. No barrier between them was calculated, and no other neutral value is of that form.", "Re_i(+2) is counted, in r²SCAN+rVV10 and the runs that start from it, with another shape. There: One Re lies in the sheet's middle plane, in a hollow, with 3 Mo at 2.43 and 2.45 (×2) Å and 6 Se at 2.51 (×4) and 2.55 (×2) Å. Of the host's atoms, these have drawn together: Mo–Mo from 3.30 to 2.89 Å (×2), Mo–Mo from 3.30 to 2.93 Å (×2) and Mo–Mo from 3.30 to 2.95 Å (×2).", "In HSE06 the level to the charge -2 lies well inside the conduction band, and isn't listed.", "In the screened hybrid the charge +2 is stable over less than 0.15 eV, which is within the method's error."], "host_values": {"lattice_constants_Å": {"HSE06": [3.281], "r²SCAN+rVV10": [3.304], "rev-vdW-DF2": [3.304]}, "bonds_in_HSE06_Å": {"Mo–Se": [2.51]}, "band_gap_eV": {"HSE06": 1.98, "screened hybrid": 2.44, "r²SCAN+rVV10": 1.57, "rev-vdW-DF2": 1.49, "r²SCAN+rVV10 with spin–orbit coupling": 1.46, "G₀W₀ from r²SCAN, on HSE06's structure": 2.18}, "valence_band_from_the_vacuum_eV": {"HSE06": -5.72, "screened hybrid": -5.99, "r²SCAN+rVV10": -5.58, "rev-vdW-DF2": -5.53, "r²SCAN+rVV10 with spin–orbit coupling": -5.48}, "static_screening_length_in_r²SCAN+rVV10_Å": 49.5, "carriers_trapped_by_the_perfect_sheet": {"about": "In the same cells and methods, the sheet with no defect was searched for a pair of holes or of electrons that traps itself, from joined atoms and broken bonds, and in HSE06 for a single carrier, from a few distortions. A positive depth means that they are lower trapped than in the band, and a negative one that the state is metastable. No barrier to trapping was calculated, and none of this was checked against a measurement.", "states": [{"carriers": "an electron", "structure_in_HSE06": "No bond is made or broken. The largest moment is 0.53 μB, on Mo.", "transition": "(0/-1)", "below_the_conduction_band_eV": {"HSE06": -0.29, "screened hybrid": -0.07}}]}, "formation_energy_eV_per_formula_unit": {"HSE06": -2.31, "r²SCAN+rVV10": -2.05, "rev-vdW-DF2": -1.85}}, "formation_energy_when_neutral_eV": {"caution": "Some of these results are doubtful; see the notes after them.", "from hcp Re": {"HSE06": 5.3, "r²SCAN+rVV10": 5.49, "rev-vdW-DF2": 5.43}, "notes_on_the_results": {"caution": ["At the charge 0 the same atoms were 0.9 eV lower as another defect, in HSE06, which isn't counted."]}}, "energy_released_as_the_free_neutral_atom_joins_the_sheet_eV": {"HSE06": 1.54, "r²SCAN+rVV10": 2.47, "rev-vdW-DF2": 2.65}, "charge_with_the_Fermi_level_at_mid_gap": {"HSE06": "0", "screened hybrid": "0", "r²SCAN+rVV10": "0", "rev-vdW-DF2": "0"}, "charges_stable_within_the_gap": {"HSE06": [1, 0, -1], "screened hybrid": [2, 1, 0, -1]}, "charge_transition_levels": [{"transition": "(+2/+1)", "caution": "Some of these results are doubtful; see the notes after them.", "from_the_vacuum_eV": {"HSE06": -5.87, "screened hybrid": -5.87, "r²SCAN+rVV10": -5.84, "rev-vdW-DF2": -5.91, "r²SCAN+rVV10 with spin–orbit coupling": -5.85}, "above_the_valence_band_eV": {"HSE06": -0.15, "screened hybrid": 0.11, "r²SCAN+rVV10": -0.26, "rev-vdW-DF2": -0.38, "r²SCAN+rVV10 with spin–orbit coupling": -0.37}, "below_the_conduction_band_eV": {"HSE06": 2.13, "screened hybrid": 2.32, "r²SCAN+rVV10": 1.83, "rev-vdW-DF2": 1.87, "r²SCAN+rVV10 with spin–orbit coupling": 1.83}, "notes_on_the_results": {"caution": ["At the charge +2, r²SCAN+rVV10 has another shape or spin than HSE06, and rev-vdW-DF2 starts from that. At the charge +1 the same atoms were 1.1 eV lower as another defect, in r²SCAN+rVV10's rough search, which isn't counted."]}}, {"transition": "(+1/0)", "caution": "Some of these results are doubtful; see the notes after them.", "from_the_vacuum_eV": {"HSE06": -4.92, "screened hybrid": -4.89, "r²SCAN+rVV10": -4.96, "rev-vdW-DF2": -5.02, "r²SCAN+rVV10 with spin–orbit coupling": -4.95}, "above_the_valence_band_eV": {"HSE06": 0.8, "screened hybrid": 1.1, "r²SCAN+rVV10": 0.62, "rev-vdW-DF2": 0.52, "r²SCAN+rVV10 with spin–orbit coupling": 0.53}, "below_the_conduction_band_eV": {"HSE06": 1.18, "screened hybrid": 1.34, "r²SCAN+rVV10": 0.96, "rev-vdW-DF2": 0.98, "r²SCAN+rVV10 with spin–orbit coupling": 0.93}, "notes_on_the_results": {"caution": ["At the charge +1 the same atoms were 1.1 eV lower as another defect, in r²SCAN+rVV10's rough search, which isn't counted. At the charge 0 the same atoms were 0.9 eV lower as another defect, in HSE06, which isn't counted."]}}, {"transition": "(0/-1)", "caution": "Some of these results are doubtful; see the notes after them.", "from_the_vacuum_eV": {"HSE06": -4.25, "screened hybrid": -4.48, "r²SCAN+rVV10": -4.5, "rev-vdW-DF2": -4.59, "r²SCAN+rVV10 with spin–orbit coupling": -4.47}, "above_the_valence_band_eV": {"HSE06": 1.47, "screened hybrid": 1.51, "r²SCAN+rVV10": 1.08, "rev-vdW-DF2": 0.94, "r²SCAN+rVV10 with spin–orbit coupling": 1.01}, "below_the_conduction_band_eV": {"HSE06": 0.5, "screened hybrid": 0.93, "r²SCAN+rVV10": 0.49, "rev-vdW-DF2": 0.55, "r²SCAN+rVV10 with spin–orbit coupling": 0.45}, "notes_on_the_results": {"caution": ["At the charge 0 the same atoms were 0.9 eV lower as another defect, in HSE06, which isn't counted. At the charge -1 the same atoms were 1.3 eV lower as another defect, in r²SCAN+rVV10's rough search, which isn't counted."]}}], "agreement_of_the_methods": "HSE06, r²SCAN+rVV10 and rev-vdW-DF2 agree on the sign of the formation energy from the elements, and span 0.19 eV, or 3% of the largest. HSE06, screened hybrid, r²SCAN+rVV10 and rev-vdW-DF2 agree on its charge at mid-gap. From the vacuum, the 4 functionals' (+2/+1) levels span 0.07 eV, or 4% of HSE06's gap. From the vacuum, the 4 functionals' (+1/0) levels span 0.13 eV, or 7% of HSE06's gap. From the vacuum, the 4 functionals' (0/-1) levels span 0.34 eV, or 17% of HSE06's gap.", "states": [{"charge": 2, "method": "HSE06", "net_spin_μB": 1, "structure": "One Mo lies in the sheet's middle plane, in a hollow, with 6 Se at 2.50 (×2), 2.56 (×2) and 2.65 (×2) Å, 2 Mo at 2.51 Å and 1 Re at 2.68 Å. One Re lies in the sheet's middle plane, in a hollow, with 6 Se at 2.48 (×2), 2.53 (×2) and 2.60 (×2) Å and 3 Mo at 2.51 (×2) and 2.68 Å. A site of Mo is empty, and around it Se–Se is 3.23, 3.31, 3.38, 3.54 (×2), 3.61 (×2) and 3.67 (×2) Å, against 3.28 and 3.30 Å in the perfect sheet.", "largest_moments_μB": ["Mo 0.49", "Mo 0.42", "Mo 0.07"], "Bader_charges_e": ["Mo +0.94", "Re +0.54"], "one_electron_levels_in_the_gap_eV": {"HSE06": ["1.23: up, empty, 62% on Mo, 30% on Se, 8% on Re", "1.44: up, empty, 48% on Mo, 31% on Se, 21% on Re", "1.50: up, empty, 73% on Mo, 24% on Se", "1.68: up, empty, 68% on Mo, 29% on Se", "1.88: up, empty, 73% on Mo, 26% on Se", "1.11: down, empty, 69% on Mo, 28% on Se", "1.29: down, empty, 60% on Mo, 30% on Se, 9% on Re", "1.44: down, empty, 48% on Mo, 31% on Se, 21% on Re", "1.57: down, empty, 75% on Mo, 24% on Se", "1.68: down, empty, 68% on Mo, 29% on Se"], "r²SCAN+rVV10 with spin–orbit coupling": ["0.28: filled", "0.75 (×2): empty", "0.85: empty", "0.90: empty", "1.16 (×2): empty", "1.20 (×3): empty"]}, "charge_correction_eV": 2.88, "nearest_atoms": ["Mo 1.33 0.24 0.00", "Re -1.35 0.29 0.00", "Se -1.74 -1.55 1.62", "Se -1.74 -1.55 -1.62", "Se 1.80 -1.57 1.66", "Se 1.80 -1.57 -1.66", "Mo -3.60 -0.80 0.00", "Mo -1.59 2.79 0.00", "Mo 3.62 -0.80 0.00", "Mo 1.61 2.74 0.00", "Se -0.01 1.62 1.69", "Se -0.01 1.62 -1.69", "Se -3.15 1.31 1.58", "Se -3.15 1.31 -1.58", "Se 3.19 1.30 1.57", "Se 3.19 1.30 -1.57", "Mo -1.68 -3.47 0.00", "Mo 1.73 -3.47 0.00"], "next_states_found": [{"higher_by_eV": {"HSE06": 0.04}, "net_spin_μB": 1, "structure": "One Re lies in the sheet's middle plane, in a hollow, with 3 Mo at 2.42 and 2.44 (×2) Å and 6 Se at 2.50 (×4) and 2.54 (×2) Å. Of the host's atoms, these have drawn together: Mo–Mo from 3.28 to 2.86 Å (×2), Mo–Mo from 3.28 to 2.92 Å (×2) and Mo–Mo from 3.28 to 2.93 Å."}]}, {"charge": 1, "method": "HSE06", "net_spin_μB": 0, "structure": "One Mo lies in the sheet's middle plane, in a hollow, with 6 Se at 2.48 (×2), 2.56 (×2) and 2.66 (×2) Å, 2 Mo at 2.51 Å and 1 Re at 2.65 Å. One Re lies in the sheet's middle plane, in a hollow, with 6 Se at 2.47 (×2), 2.53 (×2) and 2.61 (×2) Å and 3 Mo at 2.50 (×2) and 2.65 Å. A site of Mo is empty, and around it Se–Se is 3.20, 3.29, 3.36, 3.43 (×2), 3.61 (×2) and 3.67 (×2) Å, against 3.28 and 3.30 Å in the perfect sheet.", "Bader_charges_e": ["Mo +0.95", "Re +0.55"], "one_electron_levels_in_the_gap_eV": {"HSE06": ["0.40: filled, 69% on Mo, 28% on Se", "1.34: empty, 60% on Mo, 30% on Se, 10% on Re", "1.51: empty, 48% on Mo, 32% on Se, 20% on Re", "1.56: empty, 74% on Mo, 24% on Se", "1.75: empty, 67% on Mo, 29% on Se"], "r²SCAN+rVV10 with spin–orbit coupling": ["0.37 (×2): filled", "0.88 (×2): empty", "0.97 (×2): empty", "1.11 (×2): empty", "1.17 (×2): empty"]}, "charge_correction_eV": 0.74, "nearest_atoms": ["Mo 1.32 0.24 0.00", "Re -1.33 0.30 0.00", "Se -1.68 -1.55 1.60", "Se -1.67 -1.55 -1.60", "Se 1.75 -1.57 1.64", "Se 1.75 -1.57 -1.64", "Mo -3.57 -0.82 0.00", "Mo -1.61 2.79 0.00", "Mo 3.59 -0.82 0.00", "Mo 1.63 2.73 0.00", "Se -0.01 1.65 1.68", "Se -0.01 1.65 -1.68", "Se -3.15 1.30 1.58", "Se -3.15 1.30 -1.58", "Se 3.19 1.29 -1.57", "Se 3.19 1.29 1.57", "Mo 1.65 -3.49 0.00", "Mo -1.61 -3.50 0.00"], "next_states_found": [{"higher_by_eV": {"HSE06": 0.21}, "net_spin_μB": 2, "structure": "One Re lies in the sheet's middle plane, in a hollow, with 3 Mo at 2.44 Å and 6 Se at 2.50 Å. Of the host's atoms, these have drawn together: Mo–Mo from 3.28 to 2.91 Å (×6)."}, {"higher_by_eV": {"HSE06": 0.27}, "net_spin_μB": 0, "structure": "One Re lies in the sheet's middle plane, in a hollow, with 3 Mo at 2.44 (×2) and 2.47 Å and 6 Se at 2.51 Å. Of the host's atoms, these have drawn together: Mo–Mo from 3.28 to 2.87 Å (×2) and Mo–Mo from 3.28 to 2.91 Å (×2). Its moments are opposed (a broken-symmetry state), so this isn't a true gap between multiplets."}]}, {"charge": 0, "method": "HSE06", "net_spin_μB": 1, "structure": "One Mo lies in the sheet's middle plane, in a hollow, with 6 Se at 2.48 (×2), 2.56 (×2) and 2.66 (×2) Å, 2 Mo at 2.51 Å and 1 Re at 2.64 Å. One Re lies in the sheet's middle plane, in a hollow, with 6 Se at 2.46 (×2), 2.53 (×2) and 2.59 (×2) Å and 3 Mo at 2.53 (×2) and 2.64 Å. A site of Mo is empty, and around it Se–Se is 3.16, 3.28, 3.34, 3.43 (×2), 3.65 (×2) and 3.68 (×2) Å, against 3.28 and 3.30 Å in the perfect sheet.", "largest_moments_μB": ["Mo 0.55", "Mo 0.18", "Mo -0.16", "Re 0.11", "Mo 0.11", "Mo 0.10"], "Bader_charges_e": ["Mo +0.95", "Re +0.55"], "one_electron_levels_in_the_gap_eV": {"HSE06": ["0.43: up, filled, 69% on Mo, 29% on Se", "0.82: up, filled, 65% on Mo, 26% on Se, 9% on Re", "1.53: up, empty, 71% on Mo, 27% on Se", "1.61: up, empty, 48% on Mo, 32% on Se, 19% on Re", "1.82: up, empty, 67% on Mo, 29% on Se", "0.01: down, filled, 59% on Mo, 30% on Se, 11% on Re", "0.43: down, filled, 69% on Mo, 29% on Se", "1.51: down, empty, 65% on Mo, 30% on Se, 5% on Re", "1.69: down, empty, 49% on Mo, 33% on Se, 18% on Re", "1.75: down, empty, 69% on Mo, 24% on Se, 7% on Re", "1.84: down, empty, 67% on Mo, 29% on Se"], "r²SCAN+rVV10 with spin–orbit coupling": ["0.03: filled", "0.09: filled", "0.40 (×2): filled", "0.55: filled", "1.02: empty", "1.11 (×2): empty", "1.24 (×2): empty"]}, "nearest_atoms": ["Mo 1.31 0.25 0.00", "Re -1.33 0.29 0.00", "Se -1.70 -1.56 1.58", "Se -1.70 -1.56 -1.58", "Se 1.74 -1.57 1.64", "Se 1.74 -1.57 -1.64", "Mo 3.58 -0.82 0.00", "Mo 1.63 2.74 0.00", "Mo -1.63 2.80 0.00", "Mo -3.60 -0.82 0.00", "Se -0.01 1.67 1.67", "Se -0.01 1.67 -1.67", "Se -3.14 1.27 1.57", "Se -3.14 1.27 -1.57", "Se 3.19 1.29 1.57", "Se 3.19 1.29 -1.57", "Mo 1.65 -3.49 0.00", "Mo -1.63 -3.52 0.00"], "next_states_found": [{"higher_by_eV": {"HSE06": 0.1}, "net_spin_μB": 1, "structure": "One Mo lies in the sheet's middle plane, in a hollow, with 6 Se at 2.48 (×2), 2.59 (×2) and 2.68 (×2) Å, 1 Re at 2.51 Å and 2 Mo at 2.51 and 2.53 Å. One Re lies in the sheet's middle plane, in a hollow, with 6 Se at 2.45 (×2), 2.57 (×2) and 2.77 (×2) Å and 3 Mo at 2.51 and 2.54 (×2) Å. A site of Mo is empty, and around it Se–Se is 3.31 (×2), 3.40, 3.49 (×2), 3.66 (×2) and 3.69 (×2) Å, against 3.28 and 3.30 Å in the perfect sheet."}, {"higher_by_eV": {"HSE06": 0.27}, "net_spin_μB": 3, "structure": "One Re lies in the sheet's middle plane, in a hollow, with 3 Mo at 2.45 Å and 6 Se at 2.50 Å. Of the host's atoms, these have drawn together: Mo–Mo from 3.28 to 2.91 Å (×6)."}]}, {"charge": -1, "method": "HSE06", "net_spin_μB": 0, "structure": "One Mo lies 1.32 Å sideways from a site of Mo, with 1 Re at 2.25 Å, 6 Se at 2.46 (×2), 2.65 (×2) and 2.87 (×2) Å and 3 Mo at 2.57, 2.60 and 3.52 Å. From it, that site's other neighbours are 2 Se at 3.80 Å. One Re lies 1.19 Å sideways from a site of Mo, with 4 Mo at 2.25, 2.62, 2.64 and 3.46 Å and 6 Se at 2.43 (×2), 2.60 (×2) and 3.03 (×2) Å.", "Bader_charges_e": ["Mo +0.88", "Re +0.46"], "one_electron_levels_in_the_gap_eV": {"HSE06": ["0.04: filled, 60% on Mo, 33% on Se, 7% on Re", "0.09: filled, 54% on Mo, 31% on Se, 15% on Re", "0.30: filled, 47% on Se, 27% on Re, 26% on Mo", "0.51: filled, 67% on Mo, 30% on Se", "1.72: empty, 59% on Mo, 29% on Se, 12% on Re", "1.91: empty, 71% on Mo, 25% on Se, 5% on Re"], "r²SCAN+rVV10 with spin–orbit coupling": ["0.11 (×2): filled", "0.29 (×2): filled", "0.45 (×2): filled", "1.28 (×2): empty", "1.44 (×2): empty"]}, "charge_correction_eV": 0.71, "nearest_atoms": ["Mo 1.14 0.21 0.00", "Re -1.10 0.17 0.00", "Se -1.86 -1.38 1.71", "Se -1.86 -1.38 -1.71", "Se 1.81 -1.42 1.72", "Se 1.81 -1.42 -1.72", "Mo 3.57 -0.64 0.00", "Mo 1.60 2.76 0.00", "Se -0.07 1.82 1.72", "Se -0.07 1.82 -1.72", "Mo -3.61 -0.59 0.00", "Mo -1.71 2.73 0.00", "Se 3.21 1.44 1.56", "Se 3.21 1.44 -1.56", "Se -3.35 1.48 1.57", "Se -3.35 1.48 -1.57", "Mo -1.69 -3.25 0.00", "Mo 1.63 -3.28 0.00"], "next_states_found": [{"higher_by_eV": {"HSE06": 0.09}, "net_spin_μB": 0, "structure": "One Re lies 1.25 Å from the sheet's middle plane, in a hollow, with 3 Mo at 2.18 and 2.80 (×2) Å and 4 Se at 2.38 (×2), 2.72 and 2.84 Å. Of the host's atoms, these have drawn apart: Mo–Se from 2.51 to 3.66 Å (×2). The sheet bends by 0.2 Å across the cell."}, {"higher_by_eV": {"HSE06": 0.2}, "net_spin_μB": 2, "structure": "One Mo lies in the sheet's middle plane, in a hollow, with 6 Se at 2.48 (×2), 2.58 (×2) and 2.69 (×2) Å, 1 Re at 2.52 Å and 2 Mo at 2.52 Å. One Re lies in the sheet's middle plane, in a hollow, with 6 Se at 2.46 (×2), 2.56 (×2) and 2.72 (×2) Å and 3 Mo at 2.52 and 2.55 (×2) Å. A site of Mo is empty, and around it Se–Se is 3.25, 3.31, 3.38, 3.49 (×2) and 3.69 (×4) Å, against 3.28 and 3.30 Å in the perfect sheet. Its moments are opposed (a broken-symmetry state), so this isn't a true gap between multiplets."}]}], "lowest_neutral_shapes_of_the_search": [{"method": "r²SCAN+rVV10, roughly, in the small cell", "above_the_lowest_eV": 0.0, "net_spin_μB": 1, "structure": "One Mo lies 1.16 Å along the normal and 0.09 Å sideways from a site of Mo, with 1 Re at 2.23 Å, 3 Se at 2.39 Å and 6 Mo at 3.45, 3.50 (×2), 3.59 (×2) and 3.63 Å. From it, that site's other neighbours are 3 Se at 3.71, 3.75 and 3.78 Å. One Re lies 1.07 Å along the normal and 0.11 Å sideways from a site of Mo, with 7 Mo at 2.23, 3.40, 3.46 (×2), 3.58 (×2) and 3.62 Å and 3 Se at 2.35 Å."}, {"method": "r²SCAN+rVV10, roughly, in the small cell", "above_the_lowest_eV": 0.01, "net_spin_μB": 1, "structure": "One Re lies 1.43 Å from the sheet's middle plane, in a hollow, with 3 Mo at 2.25, 2.85 and 2.89 Å and 4 Se at 2.37 (×2), 2.65 and 2.68 Å. Of the host's atoms, these have drawn apart: Mo–Se from 2.53 to 3.65 Å and Mo–Se from 2.53 to 3.67 Å."}, {"method": "r²SCAN+rVV10, roughly, in the small cell", "above_the_lowest_eV": 0.05, "net_spin_μB": 1, "structure": "One Mo lies in the sheet's middle plane, in a hollow, with 1 Re at 2.49 Å, 6 Se at 2.49 (×2), 2.60 (×2) and 2.72 (×2) Å and 2 Mo at 2.51 and 2.53 Å. One Re lies in the sheet's middle plane, in a hollow, with 6 Se at 2.46 (×2), 2.57 (×2) and 2.78 (×2) Å and 3 Mo at 2.49 and 2.54 (×2) Å. A site of Mo is empty, and around it Se–Se is 3.33, 3.36, 3.42 (×2), 3.46, 3.63 (×2) and 3.66 (×2) Å, against 3.30 Å in the perfect sheet."}, {"method": "r²SCAN+rVV10, roughly, in the small cell", "above_the_lowest_eV": 0.12, "net_spin_μB": 3, "structure": "One Re lies in the sheet's middle plane, in a hollow, with 3 Mo at 2.44 Å and 6 Se at 2.51 Å. Of the host's atoms, these have drawn together: Mo–Mo from 3.30 to 2.87 Å (×4), Mo–Mo from 3.30 to 2.90 Å and Mo–Mo from 3.30 to 2.91 Å."}], "the_same_neutral_atoms_as_another_defect": {"lower_by_eV": {"HSE06": 0.93, "r²SCAN+rVV10": 1.11}, "method": "HSE06", "net_spin_μB": 1, "structure": "One Se lies 1.91 Å outwards and 0.24 Å sideways from a site of Se, with 1 Re at 2.24 Å. From it, that site's other neighbours are 3 Mo at 3.81 and 4.26 (×2) Å. One Re lies 0.06 Å inwards and 0.81 Å sideways from a site of Se, with 3 Se at 2.24 and 2.57 (×2) Å and 4 Mo at 2.50 (×2), 2.98 and 3.33 Å."}, "run_times": ["r²SCAN+rVV10 single point in our DFT code (48 atoms): 16 s on 4 vCPUs (AMD EPYC).", "r²SCAN+rVV10 rough relaxations of the search, up to eight in turn, in our DFT code, 21 runs (49 atoms): 91 to 3,609 s each on 4 vCPUs (AMD EPYC 9755).", "relaxations with a learned potential, and not DFT (49 atoms): 3 s on one shared H100.", "r²SCAN+rVV10 single point in our DFT code, 7 runs (108 to 109 atoms): 37 to 229 s each on 16 vCPUs (AMD EPYC, AMD EPYC 9755).", "r²SCAN+rVV10 relaxation in our DFT code, 21 runs (109 atoms): 127 to 476 s each on 16 vCPUs (AMD EPYC 9755, Intel Xeon 6975P-C, Intel Xeon Platinum 8259CL, Intel Xeon Platinum 8488C).", "HSE06 single point in our DFT code (108 atoms): 18 s on one H200.", "HSE06 relaxation in our DFT code, 21 runs (109 atoms): 14 to 37 s each on one H100.", "r²SCAN+rVV10 search for a lower electronic state in our DFT code, 9 runs (109 atoms): 381 to 830 s each on 16 vCPUs (AMD EPYC 9755, Intel Xeon 6975P-C).", "HSE06 search for a lower electronic state in our DFT code, 9 runs (109 atoms): 45 to 89 s each on one H100.", "screened hybrid single point in our DFT code (108 atoms): 23 s on one H200.", "screened hybrid single point with a search for a lower electronic state in our DFT code, 5 runs (109 atoms): 48 to 144 s each on one H100.", "rev-vdW-DF2 single point in our DFT code (108 atoms): 30 s on 16 vCPUs (AMD EPYC).", "rev-vdW-DF2 relaxation with a search for a lower electronic state in our DFT code, 5 runs (109 atoms): 91 to 424 s each on 16 vCPUs (AMD EPYC 9755, Intel Xeon 6975P-C).", "r²SCAN+rVV10 spin–orbit single point in our DFT code (108 atoms): 14 s on one H200.", "r²SCAN+rVV10 spin–orbit single point with a search for a lower electronic state in our DFT code, 5 runs (109 atoms): 29 to 53 s each on one H100."]}